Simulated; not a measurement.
{"formula": "Ba4B2ON4", "space_group": "Cmce", "property": "orbital make-up of the electronic states", "method": {"name": "r²SCAN, with Löwdin's projections of the states", "program": "our DFT code", "known_error": "In our tests on 61 crystals, our DFT code and VASP agreed within 0.05 eV on a centre and 1 point on a share nine times in ten, but another choice of orbitals often changes a share by 10 to 60% of itself, and typically moves a centre by 0.1 eV, or by 0.3 for an early metal's d and 0.7 for a metal's p."}, "notes": ["Our DFT code projects the states on free atoms' orbitals, made orthogonal by Löwdin's method, and our own script averages over energy, so counts and shares are approximate.", "A shell's centre is the mean energy of the middle 80% of its filled states, over all its element's atoms, and its marks are the means around their 10% and 90% points. Its count includes its share of the bonds, so a formally empty shell has one too.", "What a shell has below the lowest energy that is counted, as in the 2s bands of N, O and F, is left out, so its count can be short.", "Energies are from the valence-band top, and states are counted down to −12 eV, or −17 for Ba 5p. A shell may have gaps between its marks, so its centre is a mean and needn't be a level. Weight in a distant band can pull a mark far out, and the centre too.", "The shares of the highest filled and the lowest empty state are means over any states that are degenerate with them. Those within 0.3 eV can differ, since a flatter band nearby can outweigh that state.", "The rest of the states lies in shells that aren't named, such as most elements' outer s, or in no orbital, as between the atoms. Most metals' empty p shells aren't projected on, so their neighbours' counts and shares take in part of that weight.", "The empty d shell of Ba is projected on for the shares, and not for the counts.", "The d shell of Ba is wide enough to take in part of the neighbours' states, so its weight in the filled states can be too high.", "These states are calculated without spin–orbit coupling, which would split Ba 5p.", "The remaining notes are on the crystal's structure and ground state.", "The gap in r²SCAN is typically 20 to 30% too narrow, by our tests."], "structure": {"cell": {"a": 15.812, "b": 7.295, "c": 7.323}, "sites": [["Ba", "8d", 0.1741, 0, 0], ["Ba", "8f", 0, 0.1937, 0.3064], ["B", "8d", 0.3623, 0, 0], ["O", "4a", 0, 0, 0], ["N", "16g", 0.1342, 0.1299, 0.6289]], "relaxed_in": "r²SCAN", "starting_structure": "a measured one from the Crystallography Open Database"}, "values": {"filled_shells": {"Ba 5p": {"electrons_per_atom": 5.9, "centre_eV": -11.72, "lower_mark_eV": -12.3, "upper_mark_eV": -10.8}, "B 2p": {"electrons_per_atom": 1.6, "centre_eV": -2.72, "lower_mark_eV": -4.8, "upper_mark_eV": -2.3}, "O 2p": {"electrons_per_atom": 5.4, "centre_eV": -1.37, "lower_mark_eV": -2.0, "upper_mark_eV": -0.7}, "N 2p": {"electrons_per_atom": 4.4, "centre_eV": -1.91, "lower_mark_eV": -3.6, "upper_mark_eV": -0.3}}, "shares_within_0.3_eV_of_the_valence_band_top_percent": {"N 2p": 84, "Ba 5d": 6, "O 2p": 5, "the rest": 5}, "shares_within_0.3_eV_of_the_conduction_band_bottom_percent": {"Ba 5d": 80, "N 2p": 7, "B 2p": 5, "O 2p": 1, "the rest": 7}, "shares_of_the_highest_filled_state_percent": {"N 2p": 82, "O 2p": 10, "Ba 5d": 3, "the rest": 4}, "shares_of_the_lowest_empty_state_percent": {"Ba 5d": 85, "N 2p": 6, "B 2p": 6, "the rest": 3}}, "ground_state": {"method": "r²SCAN", "program": "our DFT code", "energy_above_hull_meV_per_atom": 0, "magnetic_order": "none"}, "notes_on_the_results": {"notes": ["The highest energy at which Ba 5p holds most of the states is −10.95 eV, and the next band begins 6.75 eV above that."]}, "run_times": {"this_property": ["Our DFT code, r²SCAN single point with density of states, 2 runs (22 atoms, 4×4×4 k-mesh, 648-point k-mesh for the density of states): 43 to 52 s each on 16 vCPUs.", "Of these, the runs added for the analysis of the shells used 14 vCPU-minutes.", "Of these, the runs added for the analysis of the band edges used 11 vCPU-minutes."]}}